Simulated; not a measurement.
{"formula": "Si", "space_group": "Fd-3m", "property": "point defect", "of": {"defect": "interstitial K"}, "method": {"name": "HSE06 supercell at one k-point, with the atoms relaxed from where r²SCAN left them after a search in PBEsol, and corrected for its size, with r²SCAN's changes of energy in a larger supercell of 128 atoms", "program": "VASP 6.6.1, with our DFT code for the band gap and the permittivities, and pydefect 0.10.1 for the correction", "known_error": "This sort of defect wasn't checked systematically, but donors' levels deeper than 0.1 eV were 0.3 eV from measured ones on average, and anion vacancies' 0.5 eV; those tests had no larger supercell and no relaxation in the hybrid. This method failed a later check on impurities of many sorts, though it would have passed without the cases in Ge. It missed 11 of 52 measured levels, and we allowed at most a fifth. With each missed one put at a band edge, it was off by 17% of the gap on average, and a guess of mid-gap by 24%. That leaves out 54 more, which it hadn't settled or hadn't been run for. Of the 33 in hosts other than Ge it missed 2, and was off by 9%, against that guess's 24%."}, "notes": ["Charges from +1 to −1 were calculated, in a supercell of 54 atoms whose images lie 11.5 Å apart. There, at one mean-value k-point, away from Γ, VASP relaxed six defect structures with PBEsol, and then, with r²SCAN, the best at each charge that the defect held. A relaxation stops, often at its first step in the second functional, once it is predicted to gain under 4 meV more in the first or 8 meV in the second, and that gain is counted. One that runs out of steps may have up to 50 meV left. The size correction (after Kumagai and Oba) uses a static permittivity of 11.7.", "Only its likeliest places were calculated, so a lower one may have been missed. Only the nearest neighbours are listed, so longer bonds may be left out.", "A shallow level's depth isn't the hybrid's own, since the model takes its mass and permittivity from the study in r²SCAN."], "caution": "Some of these results are doubtful; see the notes after them.", "values": {"host_band_gap_eV": 1.15, "stable_charges": [1, 0], "transition_levels": [{"charges": "+1/0", "above_valence_band_eV": 1.12, "below_conduction_band_eV": 0.03, "kind": "shallow donor"}]}, "measured": ["Measured on Si (Fd-3m): defect level below the conduction band 0.073 eV (for K, donor, interstitial, implanted, annealed 620 C).", "Measured on Si (Fd-3m): defect level below the conduction band 0.04 eV (for K, donor, interstitial, ion-implanted, annealed 720 C).", "Measured on Si (Fd-3m): defect level below the conduction band 0.1 eV (for K, donor, interstitial, implanted, annealed 670 C).", "Measured on Si (Fd-3m): defect level below the conduction band 0.073 eV (for K, donor, interstitial, ion-implanted, annealed 620 C).", "Measured on Si (Fd-3m): defect level below the conduction band 0.1 eV (for K, donor, interstitial, ion-implanted, annealed 670 C)."], "structure": {"origin_choice": 2, "cell": {"a": 5.444}, "sites": [["Si", "8a", 0.125, 0.125, 0.125]], "relaxed_in": "r²SCAN", "starting_structure": "a measured one from the Crystallography Open Database"}, "ground_state": {"method": "r²SCAN", "program": "our DFT code", "energy_above_hull_meV_per_atom": 0, "magnetic_order": "none"}, "notes_on_the_results": {"notes": ["VASP then relaxed the perfect cell and three of the defect's structures in HSE06, on the same lattice. The perfect cell's atoms hardly moved. The valence-band top is the perfect cell's highest level, moved by r²SCAN's step from its k-point to the true top, and the gap of 1.1 eV is HSE06's by our DFT code.", "With r²SCAN, VASP also relaxed the states that are stable or nearly so in a larger supercell, of 128 atoms whose images lie 15.4 Å apart, and corrected them likewise. That changed their energies by −0.14 eV at +1. HSE06 wasn't run in that cell, and its energies at those charges are given the same changes.", "As the Fermi level rises through the gap, the defect's charge goes from +1 to 0. (+1/0) is shallow: no deeper state of its electron was found, and a hydrogen-like model with a calculated band mass of 0.28 free-electron masses binds it by roughly 0.028 eV. No negative state was found to be stable in the gap.", "Counting from the valence-band top, the study from r²SCAN's energies, in the same gap, has (+1/0) shallow, about 0.028 eV from the conduction-band bottom by a hydrogen-like model.", "At a charge of +1, it has 10 Si at 2.56 to 2.83 Å.", "In HSE06 some of the charge is in a band at a charge of 0, so that state is left out.", "The defect's own relaxation in HSE06 gained 0.00 eV at +1 and 0.01 eV at −1.", "These further numbers aren't settled. A state at a charge of 0 isn't counted, since some of the charge is in a band. If it is counted, then by HSE06's own states, at +1, 0 and −1, (+1/0) lies 0.31 eV inside the conduction band. The energy of so spread an electron depends on the cell. At its one k-point, the perfect crystal's lowest empty level lies 0.52 eV above the conduction-band bottom, and the electron gains up to 0.12 eV by exchange with itself.", "The functionals r²SCAN, HSE06 and DD-RSH-CAM agree that this defect can turn positive (a donor level), and that it is stable at a charge of +1 and 0. A level counts here however deep it is, and needn't dope the crystal. The one level that can be compared is (+1/0): r²SCAN, HSE06 and DD-RSH-CAM make it shallow by the same hydrogen-like model, and differ by 1% of the gap. These results aren't independent: each hybrid starts from r²SCAN's structures and spins and tries no other charge, and r²SCAN takes HSE06's band edges.", "Across a series of dopants between the atoms in this crystal, r²SCAN, HSE06 and DD-RSH-CAM mostly agree on the trend of the levels that all three give as values. Among 7 dopants, 17 pairs of those levels have the same charges and lie at least 5% of the gap apart in some functional, and all three put 15 of these pairs in the same order. That leaves out any level that one of them doesn't settle, on which they may agree less. On whether a dopant can turn positive, negative, both or neither anywhere in the gap, they agree for 14 of the 14 whose stable charges all three give.", "The remaining notes are on the crystal's structure and ground state.", "At its size, the gap in r²SCAN is typically 20 to 40% too narrow, by our tests, and can be under half the real one."]}, "run_times": {"this_property": ["Our DFT code, r²SCAN single point (2 atoms, 6×6×6 k-mesh): 5 s on 4 vCPUs (Intel Xeon).", "Our DFT code, HSE06 single point with band energies (2 atoms, 7×7×7 k-mesh, bands at 3 k-points): 4 s on 16 vCPUs (Intel Xeon).", "Our DFT code, r²SCAN single point with band energies (2 atoms, 432 k-points, bands at 4 k-points): 5 s on 4 vCPUs (Intel Xeon).", "Our DFT code, r²SCAN DFPT Γ-point phonons, permittivity and Born charges with their ground state (2 atoms, 7×7×7 k-mesh, 12×12×12 k-mesh for the density and further k-points of its own for the field's response): 14 s on 4 vCPUs (Intel Xeon).", "pydefect, finite-size charge corrections, 9 runs: 2 to 3 s each on 4 vCPUs (AMD EPYC), summing to 21 s.", "Its runs, timed or not, include those on the perfect crystal, and the semilocal search for the defect's structures."]}}